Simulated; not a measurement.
{"formula": "BiInBr4", "space_group": "C2/c", "property": "Bader charges", "method": {"name": "r²SCAN+rVV10, with Bader's analysis of the density", "program": "our DFT code", "known_error": "In our tests on over 100 crystals, our DFT code's and VASP's mean charges of an element differed by 0.01 e in the median, and by about 0.3 e at most, in perchlorates, where our DFT code's match a calculation with all the electrons."}, "notes": ["A Bader charge is not an oxidation state: in a salt it's usually smaller, and in an alloy it also counts how the atoms share the space.", "Our own script averages the atoms' charges, and gives any maximum of the density on a bond between two like atoms of a non-metal or metalloid to those atoms.", "The values leave out spin–orbit coupling.", "The remaining notes are on the crystal's structure and ground state.", "Without spin–orbit coupling, the gap in r²SCAN+rVV10 of a compound of Pb, Bi or Po can be far wider than the real one, as it is in PbTe and Bi₂Te₃.", "With spin–orbit coupling a gap in r²SCAN+rVV10 is usually too narrow, so it needn't be nearer the real one than the gap without."], "caution": "The crystal's structure or ground state is in some doubt; see the notes after the results.", "values": {"mean_charges_e": {"Bi": 1.49, "In": 0.74, "Br": -0.56}, "mean_basin_volumes_Å3": {"Bi": 22.1, "In": 31.7, "Br": 38.6}}, "structure": {"cell": {"a": 10.674, "b": 15.405, "c": 6.968, "beta": 130.38}, "sites": [["Bi", "4e", 0, 0.075, 0.25], ["In", "4e", 0, 0.357, 0.25], ["Br", "8f", 0.2264, 0.0544, 0.7912], ["Br", "8f", 0.1571, 0.1999, 0.1844]], "relaxed_in": "r²SCAN+rVV10", "starting_structure": "a calculated one from the Alexandria database"}, "ground_state": {"method": "r²SCAN+rVV10", "program": "our DFT code", "energy_above_hull_meV_per_atom": 100, "magnetic_order": "none"}, "notes_on_the_results": {"notes": ["The basins leave out 5% of the cell, where the density is under 0.001 electrons per bohr³.", "The remaining notes are on the crystal's structure and ground state.", "The crystal's relaxation moved far from the starting structure."]}, "run_times": {"this_property": ["Our DFT code, r²SCAN+rVV10 single point with Bader charges (12 atoms, 96 k-points): 18 s on 16 vCPUs (Intel Xeon)."]}}